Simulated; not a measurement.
{"series": "Al adatoms on Cu(100), under strain", "what_changes": "the biaxial strain", "about": "These values are gathered from the members' own records, and the series may have further members that aren't given here. A pair of members is compared in the methods that have both. The methods disagree on it if two put it in opposite orders, each by more than any stated margin, and it's otherwise too close to tell if one is within that margin. Signs are counted likewise. A percentage is null where the mean size is within the margin. Agreement between methods doesn't show that they're right.", "quantities": [{"quantity": "barrier for hopping, in the easiest direction, in eV", "methods_and_checks": [{"for": ["3% of biaxial compression", "1.5% of biaxial compression", "1.5% of biaxial tension", "3% of biaxial tension"], "about": "Plane-wave PAW in the DFT code. Sites and paths were searched on a learned potential that was corrected to each member's first method, and were converged in every semilocal one, while any hybrid's values are single points. A barrier for hopping is the highest saddle on the lowest route that was found from the adatom's lowest site to a copy of it, less that site's energy. On flat faces, mostly of metals, r²SCAN+rVV10's barriers have a median error of 26% against 87 measurements, which misses our mark of 20%. No strained, capped, alloyed or partly covered metal was among them."}, {"for": ["no strain"], "about": "Plane-wave PAW in the DFT code. Sites and paths were searched on a learned potential that was corrected to each member's first method, and were converged in every semilocal one, while any hybrid's values are single points. A barrier for hopping is the highest saddle on the lowest route that was found from the adatom's lowest site to a copy of it, less that site's energy. On flat faces, mostly of metals, r²SCAN+rVV10's barriers have a median error of 26% against 87 measurements, which misses our mark of 20%."}], "members": [{"member": "3% of biaxial compression", "r²SCAN+rVV10": 0.527, "PBEsol": 0.512, "RPBE": 0.464}, {"member": "1.5% of biaxial compression", "r²SCAN+rVV10": 0.554, "PBEsol": 0.54, "RPBE": 0.479}, {"member": "no strain", "r²SCAN+rVV10": 0.562, "PBEsol": 0.551, "RPBE": 0.481}, {"member": "1.5% of biaxial tension", "r²SCAN+rVV10": 0.571, "PBEsol": 0.561, "RPBE": 0.493}, {"member": "3% of biaxial tension", "r²SCAN+rVV10": 0.607, "PBEsol": 0.595, "RPBE": 0.529}], "agreement": {"margin": 0.02, "all methods": {"on_each_member's_sign": {"agree": 5, "disagree": 0}, "on_each_pair's_order": {"agree": 5, "disagree": 0, "too_close_to_tell": 5}}, "PBEsol against r²SCAN+rVV10": {"on_each_member's_sign": {"agree": 5, "disagree": 0}, "on_each_pair's_order": {"agree": 7, "disagree": 0, "too_close_to_tell": 3}, "mean_difference": -0.0124, "mean_absolute_difference_as_percent_of_the_mean_size": 2.2, "mean_absolute_difference_in_changes_between_members_as_percent_of_their_mean_size": 7.3}, "RPBE against r²SCAN+rVV10": {"on_each_member's_sign": {"agree": 5, "disagree": 0}, "on_each_pair's_order": {"agree": 5, "disagree": 0, "too_close_to_tell": 5}, "mean_difference": -0.075, "mean_absolute_difference_as_percent_of_the_mean_size": 13.3, "mean_absolute_difference_in_changes_between_members_as_percent_of_their_mean_size": 22.0}}}, {"quantity": "adsorption energy, in eV", "methods_and_checks": ["Plane-wave PAW in the DFT code. Sites and paths were searched on a learned potential that was corrected to each member's first method, and were converged in every semilocal one, while any hybrid's values are single points. An adsorption energy is from the clean slab and the free atom, and is negative where the atom binds. Against 26 measured adsorption energies of metal atoms, nearly all on metals, r²SCAN+rVV10's median error is 26% (0.53 eV; always guessing the measured median gives 15%), and it binds too strongly in 21. That misses our mark of 10%."], "members": [{"member": "3% of biaxial compression", "r²SCAN+rVV10": -3.669, "PBEsol": -3.731, "RPBE": -2.969}, {"member": "1.5% of biaxial compression", "r²SCAN+rVV10": -3.749, "PBEsol": -3.805, "RPBE": -3.008}, {"member": "no strain", "r²SCAN+rVV10": -3.787, "PBEsol": -3.845, "RPBE": -3.038}, {"member": "1.5% of biaxial tension", "r²SCAN+rVV10": -3.813, "PBEsol": -3.873, "RPBE": -3.057}, {"member": "3% of biaxial tension", "r²SCAN+rVV10": -3.819, "PBEsol": -3.881, "RPBE": -3.071}], "agreement": {"margin": 0.02, "all methods": {"on_each_member's_sign": {"agree": 5, "disagree": 0}, "on_each_pair's_order": {"agree": 8, "disagree": 0, "too_close_to_tell": 2}}, "PBEsol against r²SCAN+rVV10": {"on_each_member's_sign": {"agree": 5, "disagree": 0}, "on_each_pair's_order": {"agree": 9, "disagree": 0, "too_close_to_tell": 1}, "mean_difference": -0.0596, "mean_absolute_difference_as_percent_of_the_mean_size": 1.6, "mean_absolute_difference_in_changes_between_members_as_percent_of_their_mean_size": 4.4}, "RPBE against r²SCAN+rVV10": {"on_each_member's_sign": {"agree": 5, "disagree": 0}, "on_each_pair's_order": {"agree": 8, "disagree": 0, "too_close_to_tell": 2}, "mean_difference": 0.739, "mean_absolute_difference_as_percent_of_the_mean_size": 19.6, "mean_absolute_difference_in_changes_between_members_as_percent_of_their_mean_size": 33.0}}}, {"quantity": "barrier for exchange with a surface atom, in eV", "methods_and_checks": [{"for": ["1.5% of biaxial compression", "1.5% of biaxial tension", "3% of biaxial tension"], "about": "Plane-wave PAW in the DFT code. Sites and paths were searched on a learned potential that was corrected to each member's first method, and were converged in every semilocal one, while any hybrid's values are single points. In an exchange the adatom takes a surface atom's place, and that atom becomes the adatom. On flat faces, mostly of metals, r²SCAN+rVV10's barriers have a median error of 26% against 87 measurements, which misses our mark of 20%. No strained, capped, alloyed or partly covered metal was among them."}, {"for": ["no strain"], "about": "Plane-wave PAW in the DFT code. Sites and paths were searched on a learned potential that was corrected to each member's first method, and were converged in every semilocal one, while any hybrid's values are single points. In an exchange the adatom takes a surface atom's place, and that atom becomes the adatom. On flat faces, mostly of metals, r²SCAN+rVV10's barriers have a median error of 26% against 87 measurements, which misses our mark of 20%."}], "members": [{"member": "1.5% of biaxial compression", "r²SCAN+rVV10": 0.861, "PBEsol": 0.845, "RPBE": 0.639}, {"member": "no strain", "r²SCAN+rVV10": 0.797, "PBEsol": 0.772, "RPBE": 0.579}, {"member": "1.5% of biaxial tension", "r²SCAN+rVV10": 0.661, "PBEsol": 0.626, "RPBE": 0.45}, {"member": "3% of biaxial tension", "r²SCAN+rVV10": 0.468, "PBEsol": 0.431, "RPBE": 0.285}], "agreement": {"margin": 0.02, "all methods": {"on_each_member's_sign": {"agree": 4, "disagree": 0}, "on_each_pair's_order": {"agree": 6, "disagree": 0}}, "PBEsol against r²SCAN+rVV10": {"on_each_member's_sign": {"agree": 4, "disagree": 0}, "on_each_pair's_order": {"agree": 6, "disagree": 0}, "mean_difference": -0.0283, "mean_absolute_difference_as_percent_of_the_mean_size": 4.1, "mean_absolute_difference_in_changes_between_members_as_percent_of_their_mean_size": 5.6}, "RPBE against r²SCAN+rVV10": {"on_each_member's_sign": {"agree": 4, "disagree": 0}, "on_each_pair's_order": {"agree": 6, "disagree": 0}, "mean_difference": -0.209, "mean_absolute_difference_as_percent_of_the_mean_size": 29.9, "mean_absolute_difference_in_changes_between_members_as_percent_of_their_mean_size": 9.4}}}]}